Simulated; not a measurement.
{"material": "amorphous Si₀.₉Be₀.₁O₁.₁₆N₀.₅ on GaN", "family": "amorphous insulators on GaN and silicon carbide", "design": {"channel": "GaN", "host": "Si", "guest": "Be", "share": 0.1, "nitrogen": 0.3}, "what": "one periodic stack of amorphous Si₀.₉Be₀.₁O₁.₁₆N₀.₅ and GaN(0001), with two interfaces", "formula": "Be5Ga120H18N146O63Si44", "method": "Quenched from the melt with the learned potential PET-MAD, and partly relaxed in r²SCAN with the channel's inner planes held. The barriers use this stack's line-up, HSE06 edges for the channel, and dielectric-dependent PBE0 edges for the vibrating glass. The channel is two mirrored halves, whose backs are capped with hydrogen and face each other across a gap.", "check_against_measurements": {"summary": "Barriers for holes were compared with 18 photoemission values from three groups, mostly of simple oxides on GaN. A change of insulator within one group's values was 0.63 eV off, against 1.03 eV for predicting no change, but among the metal oxides alone it was hardly better than predicting no change. Barriers for electrons failed the same check (1.6 eV off, no better than no change), and oxynitrides, the interface's own dipole and the other properties are unchecked.", "properties": {"barrier for holes": {"bar": "missed, with an error in a change of 0.63 eV, where 0.5 was allowed and predicting no change gives 1.03", "least_change_taken_as_resolved": "0.65 eV"}}, "failed": {"barrier for electrons": "an error in a change of 1.63 eV, against a bar of 0.50 and 1.60 for predicting no change"}}, "known_limit": "Against 12 measured cases on GaN and SiC, ten of this method's conduction edges were within about 0.8 eV, as often high as low. MgO's was about 3 eV too low, and that of an oxide of Al and Ti 1.5 eV too high. So a change in the barrier for electrons between insulators was no better than predicting none.", "caveats": ["By our own rule, a cell is partly crystallised if its cations' strongest Bragg peak is over half a perfect crystal's. Glassy ones have 0.15 to 0.4 of it, and some lie between.", "The hybrid's gaps of these glasses can miss those of real films by about 2 eV either way. Silica's is 9.9 eV against a measured 8.9 (Afanas'ev and Stesmans, 2000), and MgO's barriers on GaN are 2.3 eV for holes and 0.1 for electrons, against a measured 1.2 and 2.8 (Supardan and colleagues, 2019)."], "against_photoemission": "This very pair wasn't compared. In the check's SiO₂ on GaN, the barrier for holes is within 0.1 eV of the median of 2 series of measurements (whose values span 1.2 eV). Nitrogen moves the valence edge, and this design may miss by another amount.", "quench_ps": 13.8, "partly_crystallised": false, "strongest_bragg_peak_of_the_cations": 0.238, "barriers_ev": {"electrons": 2.629, "holes": 1.052}, "r2scan_gap_at_one_k_point_ev": 1.833, "largest_force_left_ev_angstrom": 0.109, "structure_from_learned_potential": {"lattice_angstrom": [[9.567, 5.524, 0.0], [-9.567, 5.524, 0.0], [0.0, 0.0, 46.755]], "sites_fractional": [["Ga", 0.9994, 0.5012, 0.596], ["Ga", 0.1618, 0.8325, 0.6016], ["Ga", 0.9954, 0.0142, 0.6024], ["Ga", 0.1651, 0.3365, 0.5995], ["Ga", 0.3394, 0.6741, 0.5999], ["Ga", 0.331, 0.1615, 0.5989], ["Ga", 0.4965, 0.4943, 0.6004], ["Ga", 0.6741, 0.8347, 0.6006], ["Ga", 0.49, 0.0025, 0.6022], ["Ga", 0.6767, 0.339, 0.6009], ["Ga", 0.8365, 0.6724, 0.5981], ["Ga", 0.8176, 0.1606, 0.5981], ["N", 0.1713, 0.6701, 0.5856], ["N", 0.3257, 0.9942, 0.5855], ["N", 0.1695, 0.1737, 0.5864], ["N", 0.3344, 0.5052, 0.5862], ["N", 0.5053, 0.8393, 0.589], ["N", 0.5021, 0.3297, 0.5876], ["N", 0.6626, 0.6616, 0.5867], ["N", 0.8312, 0.0028, 0.5851], ["N", 0.6566, 0.1638, 0.5852], ["N", 0.8349, 0.503, 0.5841], ["N", 0.0017, 0.8471, 0.5872], ["N", 0.9937, 0.3285, 0.5872], ["Ga", 0.1683, 0.6686, 0.5441], ["Ga", 0.3325, 0.9988, 0.5445], ["Ga", 0.1667, 0.1669, 0.5447], ["Ga", 0.334, 0.5011, 0.5445], ["Ga", 0.5014, 0.8351, 0.5455], ["Ga", 0.5007, 0.3325, 0.5452], ["Ga", 0.6658, 0.6657, 0.5447], ["Ga", 0.8339, 0.0001, 0.5442], ["Ga", 0.6646, 0.1661, 0.5443], ["Ga", 0.8325, 0.4996, 0.5434], ["Ga", 0.0015, 0.8365, 0.5453], ["Ga", 0.9992, 0.3319, 0.5444], ["N", 0.0, 0.5, 0.5309], ["N", 0.1667, 0.8333, 0.5309], ["N", 0.0, 0.0, 0.5309], ["N", 0.1667, 0.3333, 0.5309], ["N", 0.3333, 0.6667, 0.5309], ["N", 0.3333, 0.1667, 0.5309], ["N", 0.5, 0.5, 0.5309], ["N", 0.6667, 0.8333, 0.5309], ["N", 0.5, 0.0, 0.5309], ["N", 0.6667, 0.3333, 0.5309], ["N", 0.8333, 0.6667, 0.5309], ["N", 0.8333, 0.1667, 0.5309], ["Ga", 0.0, 0.5, 0.489], ["Ga", 0.1667, 0.8333, 0.489], ["Ga", 0.0, 0.0, 0.489], ["Ga", 0.1667, 0.3333, 0.489], ["Ga", 0.3333, 0.6667, 0.489], ["Ga", 0.3333, 0.1667, 0.489], ["Ga", 0.5, 0.5, 0.489], ["Ga", 0.6667, 0.8333, 0.489], ["Ga", 0.5, 0.0, 0.489], ["Ga", 0.6667, 0.3333, 0.489], ["Ga", 0.8333, 0.6667, 0.489], ["Ga", 0.8333, 0.1667, 0.489], ["N", 0.1667, 0.6667, 0.4753], ["N", 0.3333, 1.0, 0.4753], ["N", 0.1667, 0.1667, 0.4753], ["N", 0.3333, 0.5, 0.4753], ["N", 0.5, 0.8333, 0.4753], ["N", 0.5, 0.3333, 0.4753], ["N", 0.6667, 0.6667, 0.4753], ["N", 0.8333, 1.0, 0.4753], ["N", 0.6667, 0.1667, 0.4753], ["N", 0.8333, 0.5, 0.4753], ["N", 0.0, 0.8333, 0.4753], ["N", 1.0, 0.3333, 0.4753], ["Ga", 0.1667, 0.6667, 0.4335], ["Ga", 0.3333, 1.0, 0.4335], ["Ga", 0.1667, 0.1667, 0.4335], ["Ga", 0.3333, 0.5, 0.4335], ["Ga", 0.5, 0.8333, 0.4335], ["Ga", 0.5, 0.3333, 0.4335], ["Ga", 0.6667, 0.6667, 0.4335], ["Ga", 0.8333, 1.0, 0.4335], ["Ga", 0.6667, 0.1667, 0.4335], ["Ga", 0.8333, 0.5, 0.4335], ["Ga", 0.0, 0.8333, 0.4335], ["Ga", 1.0, 0.3333, 0.4335], ["N", 0.0, 0.5, 0.4198], ["N", 0.1667, 0.8333, 0.4198], ["N", 0.0, 0.0, 0.4198], ["N", 0.1667, 0.3333, 0.4198], ["N", 0.3333, 0.6667, 0.4198], ["N", 0.3333, 0.1667, 0.4198], ["N", 0.5, 0.5, 0.4198], ["N", 0.6667, 0.8333, 0.4198], ["N", 0.5, 0.0, 0.4198], ["N", 0.6667, 0.3333, 0.4198], ["N", 0.8333, 0.6667, 0.4198], ["N", 0.8333, 0.1667, 0.4198], ["Ga", 0.0, 0.5, 0.3779], ["Ga", 0.1667, 0.8333, 0.3779], ["Ga", 0.0, 0.0, 0.3779], ["Ga", 0.1667, 0.3333, 0.3779], ["Ga", 0.3333, 0.6667, 0.3779], ["Ga", 0.3333, 0.1667, 0.3779], ["Ga", 0.5, 0.5, 0.3779], ["Ga", 0.6667, 0.8333, 0.3779], ["Ga", 0.5, 0.0, 0.3779], ["Ga", 0.6667, 0.3333, 0.3779], ["Ga", 0.8333, 0.6667, 0.3779], ["Ga", 0.8333, 0.1667, 0.3779], ["N", 0.1667, 0.6667, 0.3642], ["N", 0.3333, 1.0, 0.3642], ["N", 0.1667, 0.1667, 0.3642], ["N", 0.3333, 0.5, 0.3642], ["N", 0.5, 0.8333, 0.3642], ["N", 0.5, 0.3333, 0.3642], ["N", 0.6667, 0.6667, 0.3642], ["N", 0.8333, 1.0, 0.3642], ["N", 0.6667, 0.1667, 0.3642], ["N", 0.8333, 0.5, 0.3642], ["N", 0.0, 0.8333, 0.3642], ["N", 1.0, 0.3333, 0.3642], ["H", 0.3333, 1.0, 0.3424], ["H", 0.1667, 0.1667, 0.3424], ["H", 0.3333, 0.5, 0.3424], ["H", 0.5, 0.8333, 0.3424], ["H", 0.6667, 0.6667, 0.3424], ["H", 0.6667, 0.1667, 0.3424], ["H", 0.8333, 0.5, 0.3424], ["H", 0.0, 0.8333, 0.3424], ["H", 1.0, 0.3333, 0.3424], ["Ga", 0.0096, 0.5061, 0.9983], ["Ga", 0.1694, 0.8345, 0.9975], ["Ga", 0.9989, 0.9959, 0.0004], ["Ga", 0.1496, 0.322, 0.9986], ["Ga", 0.3317, 0.6667, 0.0015], ["Ga", 0.3312, 0.1664, 0.0038], ["Ga", 0.4932, 0.494, 0.0015], ["Ga", 0.6645, 0.8278, 0.0015], ["Ga", 0.5022, 0.0001, 0.0015], ["Ga", 0.6628, 0.3358, 0.0011], ["Ga", 0.8395, 0.6613, 0.0027], ["Ga", 0.8318, 0.1798, 0.9935], ["N", 0.1703, 0.6713, 0.0146], ["N", 0.3343, 0.9987, 0.0137], ["N", 0.1604, 0.1627, 0.0155], ["N", 0.324, 0.4941, 0.0118], ["N", 0.4996, 0.8288, 0.015], ["N", 0.4963, 0.3337, 0.0166], ["N", 0.6669, 0.6612, 0.013], ["N", 0.83, 0.003, 0.0096], ["N", 0.6667, 0.1698, 0.013], ["N", 0.8377, 0.4946, 0.0145], ["N", 0.0009, 0.8317, 0.0143], ["N", 0.9931, 0.3341, 0.0131], ["Ga", 0.1663, 0.6672, 0.0556], ["Ga", 0.3329, 0.9987, 0.0555], ["Ga", 0.1657, 0.1666, 0.0562], ["Ga", 0.3309, 0.4984, 0.055], ["Ga", 0.4994, 0.8326, 0.0563], ["Ga", 0.5, 0.3333, 0.057], ["Ga", 0.6669, 0.6656, 0.0557], ["Ga", 0.8338, 0.0024, 0.0541], ["Ga", 0.6682, 0.1677, 0.0548], ["Ga", 0.8347, 0.4985, 0.0557], ["Ga", 0.0015, 0.8338, 0.0556], ["Ga", 0.9983, 0.3333, 0.0545], ["N", 0.0, 0.5, 0.0692], ["N", 0.1667, 0.8333, 0.0692], ["N", 0.0, 0.0, 0.0692], ["N", 0.1667, 0.3333, 0.0692], ["N", 0.3333, 0.6667, 0.0692], ["N", 0.3333, 0.1667, 0.0692], ["N", 0.5, 0.5, 0.0692], ["N", 0.6667, 0.8333, 0.0692], ["N", 0.5, 0.0, 0.0692], ["N", 0.6667, 0.3333, 0.0692], ["N", 0.8333, 0.6667, 0.0692], ["N", 0.8333, 0.1667, 0.0692], ["Ga", 0.0, 0.5, 0.1111], ["Ga", 0.1667, 0.8333, 0.1111], ["Ga", 0.0, 0.0, 0.1111], ["Ga", 0.1667, 0.3333, 0.1111], ["Ga", 0.3333, 0.6667, 0.1111], ["Ga", 0.3333, 0.1667, 0.1111], ["Ga", 0.5, 0.5, 0.1111], ["Ga", 0.6667, 0.8333, 0.1111], ["Ga", 0.5, 0.0, 0.1111], ["Ga", 0.6667, 0.3333, 0.1111], ["Ga", 0.8333, 0.6667, 0.1111], ["Ga", 0.8333, 0.1667, 0.1111], ["N", 0.1667, 0.6667, 0.1248], ["N", 0.3333, 1.0, 0.1248], ["N", 0.1667, 0.1667, 0.1248], ["N", 0.3333, 0.5, 0.1248], ["N", 0.5, 0.8333, 0.1248], ["N", 0.5, 0.3333, 0.1248], ["N", 0.6667, 0.6667, 0.1248], ["N", 0.8333, 1.0, 0.1248], ["N", 0.6667, 0.1667, 0.1248], ["N", 0.8333, 0.5, 0.1248], ["N", 0.0, 0.8333, 0.1248], ["N", 1.0, 0.3333, 0.1248], ["Ga", 0.1667, 0.6667, 0.1666], ["Ga", 0.3333, 1.0, 0.1666], ["Ga", 0.1667, 0.1667, 0.1666], ["Ga", 0.3333, 0.5, 0.1666], ["Ga", 0.5, 0.8333, 0.1666], ["Ga", 0.5, 0.3333, 0.1666], ["Ga", 0.6667, 0.6667, 0.1666], ["Ga", 0.8333, 1.0, 0.1666], ["Ga", 0.6667, 0.1667, 0.1666], ["Ga", 0.8333, 0.5, 0.1666], ["Ga", 0.0, 0.8333, 0.1666], ["Ga", 1.0, 0.3333, 0.1666], ["N", 0.0, 0.5, 0.1803], ["N", 0.1667, 0.8333, 0.1803], ["N", 0.0, 0.0, 0.1803], ["N", 0.1667, 0.3333, 0.1803], ["N", 0.3333, 0.6667, 0.1803], ["N", 0.3333, 0.1667, 0.1803], ["N", 0.5, 0.5, 0.1803], ["N", 0.6667, 0.8333, 0.1803], ["N", 0.5, 0.0, 0.1803], ["N", 0.6667, 0.3333, 0.1803], ["N", 0.8333, 0.6667, 0.1803], ["N", 0.8333, 0.1667, 0.1803], ["Ga", 0.0, 0.5, 0.2222], ["Ga", 0.1667, 0.8333, 0.2222], ["Ga", 0.0, 0.0, 0.2222], ["Ga", 0.1667, 0.3333, 0.2222], ["Ga", 0.3333, 0.6667, 0.2222], ["Ga", 0.3333, 0.1667, 0.2222], ["Ga", 0.5, 0.5, 0.2222], ["Ga", 0.6667, 0.8333, 0.2222], ["Ga", 0.5, 0.0, 0.2222], ["Ga", 0.6667, 0.3333, 0.2222], ["Ga", 0.8333, 0.6667, 0.2222], ["Ga", 0.8333, 0.1667, 0.2222], ["N", 0.1667, 0.6667, 0.2359], ["N", 0.3333, 1.0, 0.2359], ["N", 0.1667, 0.1667, 0.2359], ["N", 0.3333, 0.5, 0.2359], ["N", 0.5, 0.8333, 0.2359], ["N", 0.5, 0.3333, 0.2359], ["N", 0.6667, 0.6667, 0.2359], ["N", 0.8333, 1.0, 0.2359], ["N", 0.6667, 0.1667, 0.2359], ["N", 0.8333, 0.5, 0.2359], ["N", 0.0, 0.8333, 0.2359], ["N", 1.0, 0.3333, 0.2359], ["H", 0.3333, 1.0, 0.2577], ["H", 0.1667, 0.1667, 0.2577], ["H", 0.3333, 0.5, 0.2577], ["H", 0.5, 0.8333, 0.2577], ["H", 0.6667, 0.6667, 0.2577], ["H", 0.6667, 0.1667, 0.2577], ["H", 0.8333, 0.5, 0.2577], ["H", 0.0, 0.8333, 0.2577], ["H", 1.0, 0.3333, 0.2577], ["O", 0.767, 0.0433, 0.8765], ["N", 0.0697, 0.2262, 0.9636], ["O", 0.6691, 0.5389, 0.8189], ["Si", 0.1623, 0.1431, 0.9529], ["O", 0.3331, 0.6712, 0.646], ["N", 0.1298, 0.9818, 0.6791], ["O", 0.3129, 0.427, 0.8357], ["Si", 0.7458, 0.8374, 0.6694], ["N", 0.5312, 0.0302, 0.7306], ["Si", 0.6076, 0.0092, 0.8088], ["O", 0.0899, 0.5342, 0.9617], ["Si", 0.6225, 0.326, 0.898], ["Be", 0.0502, 0.8394, 0.9449], ["O", 0.6983, 0.6144, 0.9273], ["O", 0.584, 0.4706, 0.7648], ["N", 0.0139, 0.1124, 0.6397], ["Be", 0.6374, 0.0043, 0.7491], ["N", 0.5809, 0.0521, 0.842], ["O", 0.8439, 0.2921, 0.8565], ["Si", 0.2341, 0.6753, 0.8778], ["N", 0.9134, 0.541, 0.6791], ["Si", 0.7929, 0.8785, 0.7997], ["Si", 0.3275, 0.4094, 0.6585], ["O", 0.8033, 0.3821, 0.8024], ["O", 0.0663, 0.56, 0.7923], ["O", 0.9709, 0.9729, 0.7261], ["Si", 0.2477, 0.6597, 0.7356], ["N", 0.7246, 0.32, 0.6384], ["Si", 0.9205, 0.5477, 0.8008], ["Si", 0.7009, 0.5891, 0.7855], ["O", 0.5794, 0.7683, 0.6758], ["O", 0.0374, 0.3205, 0.7791], ["O", 0.7612, 0.8267, 0.8962], ["N", 0.3271, 0.2032, 0.9646], ["O", 0.9374, 0.2968, 0.668], ["O", 0.804, 0.6434, 0.8724], ["Si", 0.6252, 0.4083, 0.7372], ["Si", 0.2167, 0.0508, 0.8469], ["Be", 0.59, 0.6323, 0.9471], ["Si", 0.0091, 0.6509, 0.6497], ["Si", 0.1918, 0.6836, 0.9462], ["O", 0.8758, 0.6401, 0.9645], ["O", 0.6213, 0.3826, 0.8656], ["N", 0.1715, 0.8154, 0.9577], ["O", 0.9711, 0.792, 0.9163], ["Be", 0.1841, 0.5353, 0.644], ["N", 0.4662, 0.3047, 0.9138], ["Si", 0.3063, 0.2726, 0.8989], ["Si", 0.3895, 0.0674, 0.7956], ["O", 0.8636, 0.0531, 0.9281], ["Si", 0.823, 0.7272, 0.9024], ["N", 0.1623, 0.8058, 0.643], ["N", 0.9409, 0.0348, 0.7854], ["O", 0.9517, 0.6476, 0.8289], ["N", 0.2667, 0.1955, 0.8663], ["O", 0.5359, 0.2132, 0.7895], ["Si", 0.0113, 0.2084, 0.9284], ["Si", 0.1115, 0.4834, 0.7685], ["Be", 0.4003, 0.9533, 0.8478], ["O", 0.2102, 0.6745, 0.912], ["N", 0.6302, 0.385, 0.9643], ["O", 0.2496, 0.2601, 0.6739], ["O", 0.3593, 0.5182, 0.6842], ["Si", 0.3813, 0.8976, 0.7173], ["N", 0.356, 0.7332, 0.7064], ["Si", 0.1476, 0.1123, 0.6585], ["N", 0.4629, 0.0326, 0.6419], ["Si", 0.6974, 0.2664, 0.7794], ["N", 0.7319, 0.1261, 0.7814], ["O", 0.0019, 0.7496, 0.7159], ["O", 0.5508, 0.9854, 0.9646], ["Si", 0.273, 0.9626, 0.6596], ["O", 0.3256, 0.4271, 0.892], ["Si", 0.6244, 0.1535, 0.6525], ["O", 0.5801, 0.8847, 0.9166], ["O", 0.268, 0.8144, 0.7435], ["Si", 0.4711, 0.3365, 0.9502], ["Si", 0.7592, 0.5169, 0.9452], ["Si", 0.8486, 0.0142, 0.7211], ["O", 0.0834, 0.5261, 0.736], ["O", 0.8113, 0.2498, 0.9568], ["O", 0.1541, 0.1358, 0.8211], ["O", 0.5542, 0.584, 0.862], ["O", 0.7562, 0.8393, 0.6351], ["O", 0.6642, 0.8995, 0.809], ["Si", 0.7046, 0.1434, 0.867], ["Si", 0.8293, 0.3652, 0.6689], ["O", 0.8523, 0.6055, 0.7775], ["Si", 0.7433, 0.9556, 0.9051], ["O", 0.4563, 0.9583, 0.7918], ["O", 0.2603, 0.081, 0.7773], ["O", 0.3583, 0.7176, 0.9575], ["O", 0.0933, 0.5271, 0.867], ["Si", 0.8084, 0.2911, 0.9235], ["N", 0.7152, 0.3196, 0.745], ["N", 0.1548, 0.1842, 0.9179], ["O", 0.6118, 0.7721, 0.9612], ["O", 0.9131, 0.1689, 0.7365], ["O", 0.0562, 0.9776, 0.9618], ["O", 0.8416, 0.8288, 0.8284], ["O", 0.2605, 0.0921, 0.6369], ["O", 0.4717, 0.49, 0.9585], ["O", 0.2013, 0.4078, 0.6381], ["O", 0.2817, 0.5826, 0.7633], ["Si", 0.4133, 0.6818, 0.6778], ["O", 0.3648, 0.6533, 0.8685], ["O", 0.7494, 0.0969, 0.638], ["O", 0.7081, 0.9249, 0.7395], ["N", 0.838, 0.77, 0.6851], ["O", 0.0478, 0.5331, 0.6357], ["O", 0.5061, 0.275, 0.7191], ["O", 0.882, 0.6507, 0.6337], ["O", 0.0537, 0.8779, 0.8001], ["Si", 0.391, 0.5269, 0.864], ["Si", 0.1031, 0.0357, 0.7905], ["Si", 0.9754, 0.8045, 0.8303], ["Si", 0.8564, 0.6347, 0.6992], ["Si", 0.9076, 0.1637, 0.7714], ["Si", 0.9994, 0.8847, 0.7016], ["O", 0.2861, 0.8257, 0.864], ["N", 0.9651, 0.3118, 0.9085], ["Si", 0.666, 0.5375, 0.8535], ["Si", 0.6041, 0.1963, 0.7187], ["O", 0.7204, 0.7409, 0.7795], ["N", 0.686, 0.2215, 0.6866], ["O", 0.0751, 0.9078, 0.8556], ["Si", 0.8894, 0.1343, 0.6588], ["O", 0.3397, 0.9605, 0.6907], ["O", 0.0631, 0.2728, 0.8566], ["N", 0.66, 0.1916, 0.8991], ["O", 0.7154, 0.5386, 0.7165], ["N", 0.7814, 0.4329, 0.9172], ["Si", 0.9955, 0.3593, 0.8724], ["N", 0.8238, 0.0085, 0.6847], ["Si", 0.1961, 0.2696, 0.8445], ["O", 0.4598, 0.4497, 0.6387], ["N", 0.3332, 0.0326, 0.8294], ["Si", 0.5207, 0.8464, 0.9489]]}, "structure_after_r2scan": {"lattice_angstrom": [[9.567, 5.524, 0.0], [-9.567, 5.524, 0.0], [0.0, 0.0, 46.755]], "sites_fractional": [["Ga", 0.9997, 0.5008, 0.5962], ["Ga", 0.1633, 0.8319, 0.6018], ["Ga", 0.9959, 0.0132, 0.6025], ["Ga", 0.1653, 0.3354, 0.5996], ["Ga", 0.3399, 0.6735, 0.6002], ["Ga", 0.3314, 0.1607, 0.5989], ["Ga", 0.4963, 0.4933, 0.6005], ["Ga", 0.6754, 0.8345, 0.6008], ["Ga", 0.4913, 0.0022, 0.6021], ["Ga", 0.6777, 0.3385, 0.6007], ["Ga", 0.8372, 0.6721, 0.5983], ["Ga", 0.8184, 0.1602, 0.5982], ["N", 0.1718, 0.6696, 0.5857], ["N", 0.3267, 0.9939, 0.5855], ["N", 0.1702, 0.1729, 0.5864], ["N", 0.3347, 0.5045, 0.5863], ["N", 0.5063, 0.8386, 0.5891], ["N", 0.5023, 0.3291, 0.5876], ["N", 0.6631, 0.6611, 0.5869], ["N", 0.8322, 0.0028, 0.5851], ["N", 0.6576, 0.1632, 0.5851], ["N", 0.8358, 0.5028, 0.584], ["N", 0.0029, 0.8468, 0.5874], ["N", 0.9943, 0.3282, 0.5871], ["Ga", 0.1684, 0.6685, 0.5443], ["Ga", 0.3325, 0.9986, 0.5445], ["Ga", 0.1668, 0.1669, 0.5448], ["Ga", 0.334, 0.5011, 0.5446], ["Ga", 0.5014, 0.8349, 0.5456], ["Ga", 0.5007, 0.3325, 0.5452], ["Ga", 0.6659, 0.6655, 0.5449], ["Ga", 0.834, 0.0002, 0.5442], ["Ga", 0.6648, 0.1661, 0.5443], ["Ga", 0.8326, 0.4998, 0.5435], ["Ga", 0.0016, 0.8365, 0.5454], ["Ga", 0.9991, 0.3319, 0.5445], ["N", 0.0, 0.5, 0.5309], ["N", 0.1667, 0.8333, 0.5309], ["N", 0.0, 0.0, 0.5309], ["N", 0.1667, 0.3333, 0.5309], ["N", 0.3333, 0.6667, 0.5309], ["N", 0.3333, 0.1667, 0.5309], ["N", 0.5, 0.5, 0.5309], ["N", 0.6667, 0.8333, 0.5309], ["N", 0.5, 0.0, 0.5309], ["N", 0.6667, 0.3333, 0.5309], ["N", 0.8333, 0.6667, 0.5309], ["N", 0.8333, 0.1667, 0.5309], ["Ga", 0.0, 0.5, 0.489], ["Ga", 0.1667, 0.8333, 0.489], ["Ga", 0.0, 0.0, 0.489], ["Ga", 0.1667, 0.3333, 0.489], ["Ga", 0.3333, 0.6667, 0.489], ["Ga", 0.3333, 0.1667, 0.489], ["Ga", 0.5, 0.5, 0.489], ["Ga", 0.6667, 0.8333, 0.489], ["Ga", 0.5, 0.0, 0.489], ["Ga", 0.6667, 0.3333, 0.489], ["Ga", 0.8333, 0.6667, 0.489], ["Ga", 0.8333, 0.1667, 0.489], ["N", 0.1667, 0.6667, 0.4753], ["N", 0.3333, 1.0, 0.4753], ["N", 0.1667, 0.1667, 0.4753], ["N", 0.3333, 0.5, 0.4753], ["N", 0.5, 0.8333, 0.4753], ["N", 0.5, 0.3333, 0.4753], ["N", 0.6667, 0.6667, 0.4753], ["N", 0.8333, 1.0, 0.4753], ["N", 0.6667, 0.1667, 0.4753], ["N", 0.8333, 0.5, 0.4753], ["N", 0.0, 0.8333, 0.4753], ["N", 1.0, 0.3333, 0.4753], ["Ga", 0.1667, 0.6667, 0.4335], ["Ga", 0.3333, 1.0, 0.4335], ["Ga", 0.1667, 0.1667, 0.4335], ["Ga", 0.3333, 0.5, 0.4335], ["Ga", 0.5, 0.8333, 0.4335], ["Ga", 0.5, 0.3333, 0.4335], ["Ga", 0.6667, 0.6667, 0.4335], ["Ga", 0.8333, 1.0, 0.4335], ["Ga", 0.6667, 0.1667, 0.4335], ["Ga", 0.8333, 0.5, 0.4335], ["Ga", 0.0, 0.8333, 0.4335], ["Ga", 1.0, 0.3333, 0.4335], ["N", 0.0, 0.5, 0.4198], ["N", 0.1667, 0.8333, 0.4198], ["N", 0.0, 0.0, 0.4198], ["N", 0.1667, 0.3333, 0.4198], ["N", 0.3333, 0.6667, 0.4198], ["N", 0.3333, 0.1667, 0.4198], ["N", 0.5, 0.5, 0.4198], ["N", 0.6667, 0.8333, 0.4198], ["N", 0.5, 0.0, 0.4198], ["N", 0.6667, 0.3333, 0.4198], ["N", 0.8333, 0.6667, 0.4198], ["N", 0.8333, 0.1667, 0.4198], ["Ga", 0.0, 0.5, 0.3779], ["Ga", 0.1667, 0.8333, 0.3779], ["Ga", 0.0, 0.0, 0.3779], ["Ga", 0.1667, 0.3333, 0.3779], ["Ga", 0.3333, 0.6667, 0.3779], ["Ga", 0.3333, 0.1667, 0.3779], ["Ga", 0.5, 0.5, 0.3779], ["Ga", 0.6667, 0.8333, 0.3779], ["Ga", 0.5, 0.0, 0.3779], ["Ga", 0.6667, 0.3333, 0.3779], ["Ga", 0.8333, 0.6667, 0.3779], ["Ga", 0.8333, 0.1667, 0.3779], ["N", 0.1667, 0.6667, 0.3642], ["N", 0.3333, 1.0, 0.3642], ["N", 0.1667, 0.1667, 0.3642], ["N", 0.3333, 0.5, 0.3642], ["N", 0.5, 0.8333, 0.3642], ["N", 0.5, 0.3333, 0.3642], ["N", 0.6667, 0.6667, 0.3642], ["N", 0.8333, 1.0, 0.3642], ["N", 0.6667, 0.1667, 0.3642], ["N", 0.8333, 0.5, 0.3642], ["N", 0.0, 0.8333, 0.3642], ["N", 1.0, 0.3333, 0.3642], ["H", 0.3333, 1.0, 0.3424], ["H", 0.1667, 0.1667, 0.3424], ["H", 0.3333, 0.5, 0.3424], ["H", 0.5, 0.8333, 0.3424], ["H", 0.6667, 0.6667, 0.3424], ["H", 0.6667, 0.1667, 0.3424], ["H", 0.8333, 0.5, 0.3424], ["H", 0.0, 0.8333, 0.3424], ["H", 1.0, 0.3333, 0.3424], ["Ga", 0.0131, 0.5076, 0.9982], ["Ga", 0.1724, 0.8352, 0.9974], ["Ga", 0.003, 0.9973, 0.0002], ["Ga", 0.1524, 0.3224, 0.9985], ["Ga", 0.3344, 0.6677, 0.0011], ["Ga", 0.3352, 0.168, 0.0038], ["Ga", 0.4959, 0.4953, 0.0012], ["Ga", 0.6675, 0.8289, 0.0014], ["Ga", 0.5053, 0.0005, 0.0012], ["Ga", 0.6669, 0.3378, 0.0013], ["Ga", 0.8421, 0.6621, 0.0027], ["Ga", 0.8346, 0.1812, 0.9936], ["N", 0.1734, 0.6722, 0.0146], ["N", 0.3376, 0.9999, 0.0136], ["N", 0.164, 0.1639, 0.0154], ["N", 0.327, 0.4953, 0.0117], ["N", 0.5023, 0.8295, 0.0148], ["N", 0.4999, 0.3358, 0.0165], ["N", 0.6693, 0.6622, 0.0131], ["N", 0.8336, 0.0041, 0.0095], ["N", 0.6693, 0.1704, 0.013], ["N", 0.8412, 0.4959, 0.0147], ["N", 0.0039, 0.8329, 0.0143], ["N", 0.9964, 0.3352, 0.013], ["Ga", 0.1667, 0.6674, 0.0556], ["Ga", 0.3332, 0.9988, 0.0554], ["Ga", 0.166, 0.1668, 0.0561], ["Ga", 0.3312, 0.4986, 0.0549], ["Ga", 0.4996, 0.8327, 0.0562], ["Ga", 0.5003, 0.3336, 0.057], ["Ga", 0.6671, 0.6657, 0.0557], ["Ga", 0.8343, 0.0026, 0.0541], ["Ga", 0.6682, 0.1677, 0.0548], ["Ga", 0.8351, 0.4986, 0.0558], ["Ga", 0.0017, 0.834, 0.0556], ["Ga", 0.9986, 0.3336, 0.0545], ["N", 0.0, 0.5, 0.0692], ["N", 0.1667, 0.8333, 0.0692], ["N", 0.0, 0.0, 0.0692], ["N", 0.1667, 0.3333, 0.0692], ["N", 0.3333, 0.6667, 0.0692], ["N", 0.3333, 0.1667, 0.0692], ["N", 0.5, 0.5, 0.0692], ["N", 0.6667, 0.8333, 0.0692], ["N", 0.5, 0.0, 0.0692], ["N", 0.6667, 0.3333, 0.0692], ["N", 0.8333, 0.6667, 0.0692], ["N", 0.8333, 0.1667, 0.0692], ["Ga", 0.0, 0.5, 0.1111], ["Ga", 0.1667, 0.8333, 0.1111], ["Ga", 0.0, 0.0, 0.1111], ["Ga", 0.1667, 0.3333, 0.1111], ["Ga", 0.3333, 0.6667, 0.1111], ["Ga", 0.3333, 0.1667, 0.1111], ["Ga", 0.5, 0.5, 0.1111], ["Ga", 0.6667, 0.8333, 0.1111], ["Ga", 0.5, 0.0, 0.1111], ["Ga", 0.6667, 0.3333, 0.1111], ["Ga", 0.8333, 0.6667, 0.1111], ["Ga", 0.8333, 0.1667, 0.1111], ["N", 0.1667, 0.6667, 0.1248], ["N", 0.3333, 1.0, 0.1248], ["N", 0.1667, 0.1667, 0.1248], ["N", 0.3333, 0.5, 0.1248], ["N", 0.5, 0.8333, 0.1248], ["N", 0.5, 0.3333, 0.1248], ["N", 0.6667, 0.6667, 0.1248], ["N", 0.8333, 1.0, 0.1248], ["N", 0.6667, 0.1667, 0.1248], ["N", 0.8333, 0.5, 0.1248], ["N", 0.0, 0.8333, 0.1248], ["N", 1.0, 0.3333, 0.1248], ["Ga", 0.1667, 0.6667, 0.1666], ["Ga", 0.3333, 1.0, 0.1666], ["Ga", 0.1667, 0.1667, 0.1666], ["Ga", 0.3333, 0.5, 0.1666], ["Ga", 0.5, 0.8333, 0.1666], ["Ga", 0.5, 0.3333, 0.1666], ["Ga", 0.6667, 0.6667, 0.1666], ["Ga", 0.8333, 1.0, 0.1666], ["Ga", 0.6667, 0.1667, 0.1666], ["Ga", 0.8333, 0.5, 0.1666], ["Ga", 0.0, 0.8333, 0.1666], ["Ga", 1.0, 0.3333, 0.1666], ["N", 0.0, 0.5, 0.1803], ["N", 0.1667, 0.8333, 0.1803], ["N", 0.0, 0.0, 0.1803], ["N", 0.1667, 0.3333, 0.1803], ["N", 0.3333, 0.6667, 0.1803], ["N", 0.3333, 0.1667, 0.1803], ["N", 0.5, 0.5, 0.1803], ["N", 0.6667, 0.8333, 0.1803], ["N", 0.5, 0.0, 0.1803], ["N", 0.6667, 0.3333, 0.1803], ["N", 0.8333, 0.6667, 0.1803], ["N", 0.8333, 0.1667, 0.1803], ["Ga", 0.0, 0.5, 0.2222], ["Ga", 0.1667, 0.8333, 0.2222], ["Ga", 0.0, 0.0, 0.2222], ["Ga", 0.1667, 0.3333, 0.2222], ["Ga", 0.3333, 0.6667, 0.2222], ["Ga", 0.3333, 0.1667, 0.2222], ["Ga", 0.5, 0.5, 0.2222], ["Ga", 0.6667, 0.8333, 0.2222], ["Ga", 0.5, 0.0, 0.2222], ["Ga", 0.6667, 0.3333, 0.2222], ["Ga", 0.8333, 0.6667, 0.2222], ["Ga", 0.8333, 0.1667, 0.2222], ["N", 0.1667, 0.6667, 0.2359], ["N", 0.3333, 1.0, 0.2359], ["N", 0.1667, 0.1667, 0.2359], ["N", 0.3333, 0.5, 0.2359], ["N", 0.5, 0.8333, 0.2359], ["N", 0.5, 0.3333, 0.2359], ["N", 0.6667, 0.6667, 0.2359], ["N", 0.8333, 1.0, 0.2359], ["N", 0.6667, 0.1667, 0.2359], ["N", 0.8333, 0.5, 0.2359], ["N", 0.0, 0.8333, 0.2359], ["N", 1.0, 0.3333, 0.2359], ["H", 0.3333, 1.0, 0.2577], ["H", 0.1667, 0.1667, 0.2577], ["H", 0.3333, 0.5, 0.2577], ["H", 0.5, 0.8333, 0.2577], ["H", 0.6667, 0.6667, 0.2577], ["H", 0.6667, 0.1667, 0.2577], ["H", 0.8333, 0.5, 0.2577], ["H", 0.0, 0.8333, 0.2577], ["H", 1.0, 0.3333, 0.2577], ["O", 0.7781, 0.046, 0.8763], ["N", 0.0791, 0.2297, 0.9632], ["O", 0.6805, 0.5437, 0.8191], ["Si", 0.1711, 0.1465, 0.9527], ["O", 0.3356, 0.669, 0.6454], ["N", 0.1331, 0.9807, 0.679], ["O", 0.3247, 0.433, 0.8363], ["Si", 0.7495, 0.8352, 0.669], ["N", 0.5382, 0.0329, 0.7309], ["Si", 0.6217, 0.0153, 0.8086], ["O", 0.0965, 0.5374, 0.9617], ["Si", 0.6325, 0.3281, 0.8979], ["Be", 0.0624, 0.8471, 0.9445], ["O", 0.7062, 0.6159, 0.9271], ["O", 0.5935, 0.4743, 0.7652], ["N", 0.0167, 0.1119, 0.6398], ["Be", 0.6427, 0.0058, 0.7498], ["N", 0.5939, 0.0574, 0.8417], ["O", 0.8566, 0.295, 0.8562], ["Si", 0.2449, 0.6789, 0.8777], ["N", 0.9165, 0.5402, 0.6789], ["Si", 0.8063, 0.8835, 0.7995], ["Si", 0.3279, 0.408, 0.6587], ["O", 0.8158, 0.3874, 0.8022], ["O", 0.0774, 0.5638, 0.7912], ["O", 0.973, 0.9708, 0.7257], ["Si", 0.2565, 0.6641, 0.7348], ["N", 0.7281, 0.3189, 0.6379], ["Si", 0.9328, 0.5528, 0.8003], ["Si", 0.7115, 0.5933, 0.7856], ["O", 0.5818, 0.7598, 0.6744], ["O", 0.0498, 0.3242, 0.7775], ["O", 0.7711, 0.8289, 0.8961], ["N", 0.3349, 0.2047, 0.9645], ["O", 0.9385, 0.2947, 0.6681], ["O", 0.8157, 0.6463, 0.8724], ["Si", 0.6316, 0.4098, 0.7377], ["Si", 0.2296, 0.0548, 0.8464], ["Be", 0.5972, 0.6334, 0.9468], ["Si", 0.0136, 0.6502, 0.6498], ["Si", 0.1986, 0.6862, 0.9459], ["O", 0.8805, 0.6395, 0.9651], ["O", 0.6317, 0.3855, 0.8657], ["N", 0.1792, 0.8182, 0.9577], ["O", 0.9788, 0.794, 0.9168], ["Be", 0.1856, 0.5325, 0.6444], ["N", 0.4756, 0.3052, 0.9138], ["Si", 0.3159, 0.2731, 0.8988], ["Si", 0.4034, 0.0725, 0.7953], ["O", 0.8716, 0.0547, 0.928], ["Si", 0.8319, 0.7287, 0.9023], ["N", 0.1678, 0.8052, 0.6431], ["N", 0.9539, 0.0396, 0.785], ["O", 0.9658, 0.6528, 0.8284], ["N", 0.2798, 0.1991, 0.866], ["O", 0.5496, 0.2188, 0.7899], ["Si", 0.0196, 0.2099, 0.9279], ["Si", 0.1217, 0.4868, 0.7673], ["Be", 0.4128, 0.9564, 0.8472], ["O", 0.2152, 0.6789, 0.9118], ["N", 0.6375, 0.386, 0.9643], ["O", 0.2526, 0.259, 0.6741], ["O", 0.3553, 0.517, 0.6842], ["Si", 0.3884, 0.9029, 0.717], ["N", 0.3632, 0.7391, 0.7054], ["Si", 0.1503, 0.1113, 0.6587], ["N", 0.4653, 0.0317, 0.6418], ["Si", 0.7103, 0.2714, 0.7793], ["N", 0.7446, 0.1313, 0.7811], ["O", 0.0059, 0.7484, 0.7156], ["O", 0.5551, 0.9851, 0.9645], ["Si", 0.2777, 0.9634, 0.6595], ["O", 0.3356, 0.4278, 0.8923], ["Si", 0.6267, 0.153, 0.6524], ["O", 0.5892, 0.8867, 0.9164], ["O", 0.2754, 0.8176, 0.7431], ["Si", 0.4792, 0.3378, 0.9501], ["Si", 0.7668, 0.518, 0.9452], ["Si", 0.8508, 0.0121, 0.721], ["O", 0.0924, 0.5299, 0.7349], ["O", 0.8198, 0.2512, 0.9566], ["O", 0.1693, 0.1431, 0.8206], ["O", 0.5657, 0.5874, 0.8628], ["O", 0.763, 0.8408, 0.6346], ["O", 0.6793, 0.9065, 0.809], ["Si", 0.7167, 0.1469, 0.8668], ["Si", 0.8316, 0.3646, 0.6687], ["O", 0.8626, 0.6098, 0.7773], ["Si", 0.7524, 0.9574, 0.9048], ["O", 0.4709, 0.9635, 0.7914], ["O", 0.274, 0.0852, 0.7771], ["O", 0.3647, 0.7187, 0.9571], ["O", 0.1071, 0.5293, 0.8667], ["Si", 0.8182, 0.2937, 0.9233], ["N", 0.723, 0.3224, 0.7449], ["N", 0.1635, 0.1849, 0.9176], ["O", 0.6177, 0.7726, 0.961], ["O", 0.919, 0.1685, 0.7357], ["O", 0.0651, 0.9811, 0.962], ["O", 0.8547, 0.8332, 0.8282], ["O", 0.2637, 0.0919, 0.637], ["O", 0.48, 0.4915, 0.9585], ["O", 0.2016, 0.405, 0.6382], ["O", 0.2919, 0.5867, 0.762], ["Si", 0.4163, 0.6816, 0.6772], ["O", 0.3778, 0.6573, 0.8706], ["O", 0.7507, 0.095, 0.6379], ["O", 0.7122, 0.9254, 0.74], ["N", 0.8416, 0.7686, 0.6848], ["O", 0.051, 0.5315, 0.6357], ["O", 0.5108, 0.2763, 0.7199], ["O", 0.8883, 0.6505, 0.6333], ["O", 0.0667, 0.8841, 0.7999], ["Si", 0.4024, 0.5305, 0.8648], ["Si", 0.117, 0.0417, 0.79], ["Si", 0.9888, 0.8096, 0.8299], ["Si", 0.8598, 0.6335, 0.6991], ["Si", 0.9187, 0.1669, 0.7707], ["Si", 0.0025, 0.8831, 0.7015], ["O", 0.2981, 0.8283, 0.8635], ["N", 0.9748, 0.3145, 0.9083], ["Si", 0.6767, 0.5406, 0.8537], ["Si", 0.609, 0.1981, 0.7189], ["O", 0.7308, 0.7449, 0.7796], ["N", 0.6871, 0.2233, 0.6863], ["O", 0.0881, 0.9126, 0.8553], ["Si", 0.8909, 0.1322, 0.6589], ["O", 0.3485, 0.9707, 0.6909], ["O", 0.0756, 0.2744, 0.857], ["N", 0.6719, 0.1952, 0.8988], ["O", 0.7192, 0.5375, 0.7163], ["N", 0.7908, 0.4353, 0.9174], ["Si", 0.0075, 0.3619, 0.8722], ["N", 0.8235, 0.0052, 0.6846], ["Si", 0.2094, 0.2742, 0.8445], ["O", 0.4602, 0.4491, 0.6388], ["N", 0.346, 0.0361, 0.8289], ["Si", 0.5277, 0.8476, 0.9484]]}, "definitions": "The barrier for holes is the channel's valence edge less the insulator's, and that for electrons is the insulator's conduction edge less the channel's. By our own rule, the glass's valence edge passes over one filled level for every 20 anions, which in oxides usually puts it 0.2 to 0.7 eV under the highest, and with nitrogen can put it further. Its conduction edge passes over up to as many empty levels that are spread over fewer than ten atoms.", "run_times": ["r²SCAN and HSE06 on the channel's crystal (4 atoms): 11 s on 16 vCPUs (Intel Xeon).", "melt, quench and vibrations of the glass with PET-MAD, 6 runs (127 atoms): 2,268 to 2,309 s each on 4 vCPUs (AMD EPYC).", "r²SCAN relaxation of the glass in the DFT code, 6 runs (127 atoms): 237 to 465 s each on 16 vCPUs (Intel Xeon).", "levels of the glass in the DFT code, once with HSE06 and twice with dielectric-dependent PBE0, 6 runs (127 atoms): 302 to 449 s each on 16 vCPUs (Intel Xeon).", "melt and quench of the insulator on the channel with PET-MAD, 10 runs (306 atoms): 873 to 1,960 s each on 16 vCPUs (AMD EPYC, Intel Xeon).", "r²SCAN relaxation of the stack in the DFT code, 10 runs (396 atoms): 443 to 1,094 s each on 16 vCPUs (Intel Xeon)."]}